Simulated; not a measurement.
{"formula": "MnNiPt6", "space_group": "P4/mmm", "property": "electric field gradients and quadrupole couplings", "method": {"name": "r²SCAN", "program": "our DFT code", "known_error": "These runs use our DFT code's usual PAW data, as the ground state did."}, "notes": ["The gradients are for atoms at rest. Vzz is the tensor's principal value of largest size. A coupling is the size of eQVzz/h, for the isotope's tabulated quadrupole moment Q (Stone, IAEA, INDC(NDS)-0833, 2021). A site's number counts its element's sites in the structure's order.", "Spin–orbit coupling is left out, which can move the gradients at and beside Pt. In our tests it moved some heavy elements' by next to nothing, and Bi's in Bi₂Se₃ by over half.", "The remaining notes are on the crystal's structure and ground state.", "r²SCAN can give a metal moments that are too large, or that the real one lacks, and can choose the wrong order."], "caution": "Some of these results are doubtful; see the notes after them.", "structure": {"cell": {"a": 3.88, "c": 7.778}, "sites": [["Mn", "1a", 0, 0, 0], ["Ni", "1b", 0, 0, 0.5], ["Pt", "1c", 0.5, 0.5, 0], ["Pt", "1d", 0.5, 0.5, 0.5], ["Pt", "4i", 0, 0.5, 0.2537]], "relaxed_in": "r²SCAN", "starting_structure": "a calculated one from the Alexandria database"}, "values": {"sites": {"Mn": {"Vzz_1e21_V_per_m2": -0.69, "asymmetry": 0.73, "isotope": "55Mn", "quadrupole_coupling_size_MHz": 5.47, "highest_NQR_line_MHz": 1.52}, "Ni": {"Vzz_1e21_V_per_m2": -7.99, "asymmetry": 0.05, "isotope": "61Ni", "quadrupole_coupling_size_MHz": 31.3, "highest_NQR_line_MHz": 15.6}, "Pt1": {"Vzz_1e21_V_per_m2": -3.76, "asymmetry": 0.75, "Vzz_axis": "along c"}, "Pt2": {"Vzz_1e21_V_per_m2": -3.24, "asymmetry": 0.92, "Vzz_axis": "along c"}, "Pt3": {"Vzz_1e21_V_per_m2": -4.79, "asymmetry": 0.35, "Vzz_axis": "at right angles to c"}}}, "ground_state": {"method": "r²SCAN", "program": "our DFT code", "energy_above_hull_meV_per_atom": 15, "magnetic_order": "antiferromagnetic"}, "notes_on_the_results": {"notes": ["At Pt2, a coarser mesh of k-points changes the gradient by 11%.", "At Pt3, a coarser mesh of k-points changes the gradient by 5%.", "By Löwdin's projections in our DFT code, Pt1's d orbitals hold 9.02 electrons, and dxy + dx²−y² − (dxz + dyz)/2 − dz² is +0.10, with z along the axis of Vzz; Pt2's d orbitals hold 8.97 electrons, and dxy + dx²−y² − (dxz + dyz)/2 − dz² is +0.10, with z along the axis of Vzz; Pt3's d orbitals hold 8.99 electrons, and dxy + dx²−y² − (dxz + dyz)/2 − dz² is +0.08, with z along the axis of Vzz. These counts move charge from anions to cations, so they compare only between sites with like neighbours, and to about 0.03 electron. A positive imbalance makes Vzz more positive, but uneven p orbitals, which aren't counted, often outweigh it.", "The gradient at Pt1, Pt2 and Pt3 is what is left of large parts that cancel.", "The gradient at Ni is less sure than the known error says. In our repeats of gradients over 0.3 × 10²¹ V/m² that passed our other checks, our DFT code's and VASP's sizes differed by over a quarter at 17 of 48 sites of Ni, against 4% of the sites of most other elements.", "At Mn and Ni, a coarser mesh of k-points may change the gradient by up to a quarter, or by 0.04 × 10²¹ V/m² where it is small.", "We haven't compared a gradient at Pt1, Pt2 and Pt3 with measurement, so the known error doesn't cover it.", "The gradients are those of the magnetic state, whose order, uneven filling of the orbitals or slight distortion can give a site a gradient or an asymmetry that the structure's symmetry forbids. Where it makes a site's atoms differ, the largest is given. Vzz runs from −4.79 to −3.77 at Pt3. An NQR line leaves out the hyperfine field of that order, which would split it.", "Where the asymmetry is near 1, Vzz's sign and axis say little.", "The remaining notes are on the crystal's structure and ground state.", "In its magnetic order, a distortion strains the crystal by up to 0.5% and shifts atoms by up to 0.02 Å, which is averaged out in the structure that is given."]}, "run_times": {"this_property": ["Our DFT code, r²SCAN single point with electric field gradients (16 atoms, 784 k-points, spin-polarised): 3.8 min on 16 vCPUs (Intel Xeon).", "Our DFT code, r²SCAN single point with electric field gradients on a coarser k-mesh as a check (16 atoms, 400 k-points, spin-polarised): 2.5 min on 16 vCPUs (Intel Xeon).", "Our DFT code, r²SCAN single point (16 atoms, 400 k-points, spin-polarised): 7.6 min on 16 vCPUs (AMD EPYC).", "Together these used 3.7 vCPU-hours."]}}